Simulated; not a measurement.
{"series": "A molecule parts over two of the surface's atoms (the proton's relay: H₂O; the surface: hydroxylated anatase TiO₂(001), with 4.7 terminal OH per nm²; the atoms to which its halves are drawn: Ti and OH)", "what_changes": "the etchant", "about": "These values are gathered from the members' own records, and the series may have further members that aren't given here. A pair of members is compared in the methods that have both. The methods disagree on it if two put it in opposite orders, each by more than any stated margin, and it's otherwise too close to tell if one is within that margin. Signs are counted likewise. A percentage is null where the mean size is within the margin. Agreement between methods doesn't show that they're right.", "quantities": [{"quantity": "the adsorption energy, in eV", "methods_and_checks": ["Plane-wave PAW DFT on slabs in the DFT code, with no zero-point terms. A learned potential proposed the structures, r²SCAN+rVV10 converged them, and any other method is a single point on those. This sort of step hasn't been checked against measurements. Where 17 saddles from the same search were set against experiments, mostly for small molecules on silicon and metals, r²SCAN+rVV10's energy from the gas was off by 0.38 eV on average (70% of their mean size), and too low in 16. RPBE has no dispersion term, so can put a state that dispersion binds, as it does a large adsorbed molecule, far too high. The methods' agreement is therefore also counted without it."], "members": [{"member": "HCl", "note": "Its own record lists a doubt. Its path starts with one bond already parted, for which no saddle was located.", "HSE06-D3(BJ)": -1.16, "rev-vdW-DF2": -1.1, "RPBE": -0.55, "ωB97M-V": -0.94}, {"member": "HF", "note": "Its own record lists a doubt.", "HSE06-D3(BJ)": -1.46, "rev-vdW-DF2": -1.46, "RPBE": -0.84, "ωB97M-V": -1.29}]}, {"quantity": "the reaction energy, in eV", "methods_and_checks": ["Plane-wave PAW DFT on slabs in the DFT code, with no zero-point terms. A learned potential proposed the structures, r²SCAN+rVV10 converged them, and any other method is a single point on those. This sort of step hasn't been checked against measurements. Where 17 saddles from the same search were set against experiments, mostly for small molecules on silicon and metals, r²SCAN+rVV10's energy from the gas was off by 0.38 eV on average (70% of their mean size), and too low in 16. RPBE has no dispersion term, so can put a state that dispersion binds, as it does a large adsorbed molecule, far too high. The methods' agreement is therefore also counted without it."], "members": [{"member": "HCl", "note": "Its own record lists a doubt.", "r²SCAN+rVV10": -0.06, "HSE06-D3(BJ)": -0.15, "rev-vdW-DF2": -0.05, "RPBE": -0.06, "ωB97M-V": -0.06}, {"member": "HF", "note": "Its own record lists a doubt.", "r²SCAN+rVV10": -0.42, "HSE06-D3(BJ)": -0.38, "rev-vdW-DF2": -0.39, "RPBE": -0.52, "ωB97M-V": -0.43}], "agreement": {"margin": 0.03, "all methods but RPBE": {"on_each_member's_sign": {"agree": 2, "disagree": 0}, "on_each_pair's_order": {"agree": 1, "disagree": 0}}, "all methods": {"on_each_member's_sign": {"agree": 2, "disagree": 0}, "on_each_pair's_order": {"agree": 1, "disagree": 0}}, "HSE06-D3(BJ) against r²SCAN+rVV10": {"on_each_member's_sign": {"agree": 2, "disagree": 0}, "on_each_pair's_order": {"agree": 1, "disagree": 0}, "mean_difference": -0.025, "mean_absolute_difference_as_percent_of_the_mean_size": 27.1, "mean_absolute_difference_in_changes_between_members_as_percent_of_their_mean_size": 36.1}, "rev-vdW-DF2 against r²SCAN+rVV10": {"on_each_member's_sign": {"agree": 2, "disagree": 0}, "on_each_pair's_order": {"agree": 1, "disagree": 0}, "mean_difference": 0.02, "mean_absolute_difference_as_percent_of_the_mean_size": 8.3, "mean_absolute_difference_in_changes_between_members_as_percent_of_their_mean_size": 5.6}, "ωB97M-V against r²SCAN+rVV10": {"on_each_member's_sign": {"agree": 2, "disagree": 0}, "on_each_pair's_order": {"agree": 1, "disagree": 0}, "mean_difference": -0.005, "mean_absolute_difference_as_percent_of_the_mean_size": 2.1, "mean_absolute_difference_in_changes_between_members_as_percent_of_their_mean_size": 2.8}, "RPBE against r²SCAN+rVV10": {"on_each_member's_sign": {"agree": 2, "disagree": 0}, "on_each_pair's_order": {"agree": 1, "disagree": 0}, "mean_difference": -0.05, "mean_absolute_difference_as_percent_of_the_mean_size": 20.8, "mean_absolute_difference_in_changes_between_members_as_percent_of_their_mean_size": 27.8}}}]}